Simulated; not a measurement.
{"material": "amorphous Si₄₆Te₅₄", "family": "selector and phase-change alloys", "design": {"base": "Te", "second": "Si", "second_percent": 46, "third": null, "third_percent": 0, "fourth": null, "fourth_percent": 0}, "nominal_atomic_percent": {"Si": 46.0, "Te": 54.0}, "method": "One cell of this glass, which learned potentials quenched from the melt and DFT then relaxed. One cell's values scatter about the glass's. The melts were cooled under a load, which was chosen to bring six trial glasses near their measured densities. So fast a quench leaves more disorder than a real glass has, and the composition may really crystallise or unmix. VASP then calculated the cells in r²SCAN+rVV10 at one k-point, without spin. A learned potential proposes how the ions follow a strain or a field, and directions in which it slides are pinned. That can leave one cell's modulus a fifth too high. The moduli are Voigt's averages, an upper bound. Neighbours are counted within 0.4 Å of the sum of their covalent radii but not across four-membered rings, and their means are over the atoms. The mean bond length averages each kind of bond's median. The formation energy is from the elements' crystals and molecules, with no correction. The electrons' responses are plain r²SCAN's. The spectrum is of independent electrons on a finer mesh, with the empty bands raised by HSE06's shift. Tauc's line is fitted where α is 100,000 to 400,000 per cm. The index is at 1550 nm, from that spectrum alone. The index leaves out the defects' absorption, below the Tauc gap or under 0.25 eV in r²SCAN. A nearly gapless cell's index can be a fifth from the others'.", "check_against_measurements": {"summary": "Against measurements on chalcogenide films and glasses, this method's mean error, and its root-mean-square error in a change, were: density 3% low and 4% (32 cases, and 1 with no value); Young's modulus 14% low and 20% (32 cases); index 7% high and 11% (18 cases); dielectric constant κ 4% high and 24% (8 cases, and 2 with no value); Tauc gap 22% low and 29% (27 cases). Over amorphous materials of all sorts, they were 1% high and 2% for 50 bond lengths, and 1% high and 13% for 53 coordination numbers. Between like materials the Tauc gap did no better than predicting no change. There were too few cases to judge dielectric constant κ. No formation energy or thermal conductivity was compared.", "properties": {"density": {"bar": "met", "least_change_taken_as_resolved": "10%"}, "Young's modulus": {"bar": "missed, with an error in a change of 20%, against a bar of 13% and 44% for predicting no change", "least_change_taken_as_resolved": "22%"}, "refractive index": {"bar": "missed, with an error in a change of 11%, against a bar of 3.5% and 22% for predicting no change", "least_change_taken_as_resolved": "13%"}, "mean bond length": {"bar": "missed, with an error in a change of 2.7% among films, against a bar of 2% and 22% for predicting no change", "least_change_taken_as_resolved": "4%"}, "mean coordination number": {"bar": "missed, with an error in a change of 13% (15% among films), against a bar of 10% and 69% for predicting no change", "least_change_taken_as_resolved": "17%"}}, "failed": {"Tauc gap, between like materials": "an error in a change of 29%, against a bar of 9% and 24% for predicting no change"}}, "atoms_in_the_cell": {"Si": 46, "Te": 54}, "density_g_per_cm3": 4.164, "youngs_modulus_gpa": 24.721, "mean_coordination": 2.92, "mean_bond_length_angstrom": 2.498, "formation_energy_ev_per_atom": 0.064, "static_dielectric_constant": 11.431, "refractive_index": 3.116, "tauc_gap_ev": 1.053, "bulk_modulus_gpa": 18.833, "shear_modulus_gpa": 9.647, "electronic_dielectric_constant": 9.11, "hse06_gap_between_levels_at_gamma_ev": 0.782, "failures": [], "structure_from_the_learned_potential": {"cubic_cell_side_angstrom": 14.8, "positions_angstrom": {"Si": [[5.908, 8.614, 7.073], [0.243, 2.754, 4.862], [11.988, 11.03, 2.358], [1.675, 11.326, 12.086], [3.957, 7.335, 6.463], [7.362, 13.209, 8.077], [12.889, 11.463, 0.204], [12.016, 4.237, 11.528], [9.279, 6.239, 10.362], [14.26, 2.573, 9.045], [5.866, 14.063, 14.741], [12.31, 5.695, 9.721], [1.608, 7.476, 6.738], [4.065, 9.28, 14.294], [11.382, 4.414, 0.14], [6.184, 9.703, 9.161], [14.786, 13.874, 9.239], [2.978, 14.381, 13.357], [3.913, 2.967, 14.731], [13.289, 9.493, 13.74], [3.956, 10.666, 12.383], [1.67, 1.094, 12.1], [12.532, 7.995, 10.138], [13.952, 14.156, 6.999], [0.813, 5.32, 7.212], [1.143, 1.128, 9.772], [0.495, 9.332, 12.431], [9.951, 10.518, 8.671], [9.346, 12.927, 0.562], [3.093, 1.865, 8.582], [12.196, 2.416, 2.402], [13.952, 1.754, 6.772], [5.921, 12.177, 1.3], [6.492, 10.28, 5.494], [10.882, 12.64, 9.069], [9.725, 4.516, 11.862], [5.679, 5.512, 0.91], [14.4, 4.911, 9.097], [6.944, 3.204, 9.734], [4.013, 0.624, 0.402], [6.75, 7.257, 4.111], [5.505, 13.342, 3.353], [6.463, 0.244, 6.822], [2.598, 3.76, 7.158], [1.176, 12.961, 13.667], [0.083, 8.238, 10.353]], "Te": [[3.323, 14.533, 2.692], [11.369, 1.874, 0.103], [1.999, 12.443, 9.827], [7.489, 5.33, 2.698], [11.634, 4.883, 2.595], [11.673, 2.712, 6.174], [3.923, 14.78, 7.097], [12.918, 12.658, 10.553], [7.679, 6.926, 6.452], [14.424, 0.086, 13.203], [4.687, 2.338, 10.518], [3.775, 10.843, 1.429], [11.21, 8.631, 2.251], [3.39, 4.785, 1.64], [4.45, 8.771, 10.708], [11.067, 0.955, 4.11], [7.813, 11.006, 0.009], [13.352, 5.045, 13.493], [1.961, 3.356, 13.197], [4.657, 5.121, 7.437], [9.294, 5.533, 14.133], [5.305, 12.015, 8.855], [0.905, 9.384, 8.227], [10.131, 12.639, 2.953], [4.552, 11.824, 5.122], [14.015, 5.168, 5.194], [2.707, 2.903, 4.819], [1.983, 7.843, 13.93], [7.659, 9.521, 3.394], [10.351, 5.154, 8.276], [13.6, 10.859, 4.364], [6.082, 7.75, 14.477], [6.255, 3.668, 14.074], [12.287, 1.93, 10.514], [14.683, 1.987, 2.494], [7.2, 0.15, 4.363], [5.105, 13.146, 12.408], [0.26, 13.167, 4.929], [0.416, 12.027, 1.055], [11.515, 13.486, 6.795], [7.567, 2.464, 7.343], [8.538, 2.311, 11.484], [4.229, 7.541, 3.963], [8.366, 9.631, 10.419], [11.348, 8.809, 12.238], [0.561, 7.634, 4.433], [11.299, 13.029, 13.769], [6.826, 5.72, 10.14], [8.119, 0.333, 0.231], [11.813, 9.051, 7.902], [8.878, 13.917, 9.961], [1.161, 5.972, 10.785], [8.611, 11.483, 6.547], [13.661, 8.039, 1.009]]}}, "structure_relaxed_by_dft": {"cubic_cell_side_angstrom": 14.832, "positions_angstrom": {"Si": [[6.088, 8.57, 7.176], [0.11, 2.678, 4.919], [11.93, 11.156, 2.324], [1.581, 11.347, 12.152], [4.154, 7.29, 6.552], [7.471, 13.259, 8.041], [12.785, 11.485, 0.131], [12.044, 4.29, 11.459], [9.298, 6.382, 10.279], [14.308, 2.606, 9.012], [5.737, 13.96, 14.807], [12.421, 5.693, 9.616], [1.808, 7.557, 6.799], [4.008, 9.257, 14.343], [11.369, 4.404, 0.117], [6.335, 9.748, 9.242], [0.093, 13.925, 9.275], [2.871, 14.453, 13.38], [3.919, 2.918, 0.132], [13.268, 9.491, 13.79], [3.874, 10.69, 12.466], [1.634, 1.22, 12.15], [12.557, 7.966, 10.188], [14.078, 14.178, 7.031], [0.96, 5.356, 7.01], [1.176, 1.212, 9.808], [0.437, 9.332, 12.508], [10.019, 10.6, 8.786], [9.213, 12.878, 0.43], [3.151, 1.985, 8.667], [12.12, 2.388, 2.484], [13.871, 1.713, 6.81], [5.821, 12.072, 1.339], [6.492, 10.279, 5.566], [11.029, 12.72, 9.05], [9.74, 4.646, 11.79], [5.665, 5.539, 1.032], [14.513, 4.942, 8.902], [6.939, 3.253, 9.793], [3.941, 0.552, 0.435], [6.846, 7.339, 4.125], [5.421, 13.282, 3.396], [6.461, 0.246, 6.847], [2.731, 3.74, 7.058], [1.045, 13.058, 13.657], [0.071, 8.212, 10.443]], "Te": [[3.188, 14.346, 2.627], [11.242, 1.861, 0.169], [2.067, 12.444, 9.91], [7.596, 5.433, 2.693], [11.703, 4.88, 2.578], [11.475, 2.49, 6.508], [3.993, 14.764, 7.403], [13.02, 12.785, 10.61], [7.988, 7.092, 6.405], [14.384, 0.216, 13.21], [4.67, 2.465, 10.642], [3.694, 10.702, 1.526], [11.237, 8.715, 2.305], [3.449, 4.696, 1.912], [4.465, 8.888, 10.704], [10.927, 1.032, 4.235], [7.673, 10.93, 14.799], [13.364, 4.982, 13.479], [2.039, 3.422, 13.347], [4.935, 4.921, 6.9], [9.335, 5.608, 14.102], [5.437, 12.047, 8.882], [0.849, 9.331, 8.298], [10.063, 12.78, 2.786], [4.492, 11.773, 5.181], [14.568, 5.172, 4.822], [2.581, 2.325, 4.976], [1.934, 7.831, 13.963], [7.678, 9.665, 3.418], [10.415, 5.234, 8.215], [13.66, 10.941, 4.246], [5.94, 7.614, 14.313], [6.251, 3.64, 14.295], [12.275, 1.991, 10.431], [14.568, 1.815, 2.559], [7.024, 0.182, 4.325], [4.972, 13.166, 12.421], [0.39, 13.16, 4.982], [0.219, 12.218, 1.027], [11.783, 13.184, 6.72], [7.594, 2.432, 7.419], [8.536, 2.431, 11.586], [4.313, 7.729, 4.051], [8.445, 9.913, 10.624], [11.369, 8.697, 12.302], [1.154, 8.565, 4.652], [11.145, 12.956, 13.647], [6.84, 5.786, 10.036], [7.958, 0.249, 0.2], [11.816, 9.076, 7.982], [9.075, 14.191, 9.76], [1.166, 5.929, 10.731], [8.694, 11.473, 6.613], [13.672, 8.091, 1.057]]}}, "run_times": ["melt and quench on a learned NEP in LAMMPS, and an anneal on PET-MAD-S 1.6, 6 runs (100 atoms): 651 to 715 s each on 4 vCPUs (Intel Xeon).", "r²SCAN+rVV10 relaxation in VASP, 6 runs (100 atoms): 389 to 1,992 s each on 16 vCPUs (AMD EPYC, Intel Xeon).", "r²SCAN response to a field in VASP, 4 runs (100 atoms): 1,094 to 2,635 s each on 16 vCPUs (AMD EPYC, Intel Xeon).", "r²SCAN+rVV10 force constants in VASP, 4 runs (100 atoms): 383 to 537 s each on 16 vCPUs (AMD EPYC, Intel Xeon).", "r²SCAN+rVV10 elastic constants in VASP, 6 runs (100 atoms): 752 to 1,426 s each on 16 vCPUs (AMD EPYC, Intel Xeon).", "HSE06 levels in VASP, 4 runs (100 atoms): 165 to 295 s each on 16 vCPUs (AMD EPYC, Intel Xeon).", "r²SCAN optical spectrum in VASP, 4 runs (100 atoms): 347 to 749 s each on 16 vCPUs (AMD EPYC, Intel Xeon)."]}